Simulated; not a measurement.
{"formula": "Pt5In", "space_group": "C2/m", "property": "optical response and colour of a metal", "method": {"name": "r²SCAN", "program": "dft", "known_error": "In our tests on 21 metals, its reflectance near 633 nm missed the measured one by 4 percentage points in the median, but by 19 to 28 in copper, TiN and AuAl₂, and in an earlier test by 38 in VN."}, "notes": ["The spectrum is that of independent particles, without local fields or spin–orbit coupling. The free electrons' damping isn't calculated, but taken as 0.1 eV. The transitions between bands are smeared by 0.1 eV, and their lifetimes, which would smooth peaks and dips, are left out.", "A reflectance is a flat surface's at normal incidence, and the colour is that of its mirror reflection in daylight. They and ε are means over polarisations. The film is free-standing and has that mean ε, and the sunlight is AM1.5G. The sphere is far smaller than the wavelength, and a value for a range is a mean over photon energy.", "The lowest plasmon is taken as the first energy at which ε₁ rises through zero with an ε₂ under 2, or under 5 if that zero is sharp. The strongest peak of energy loss can lie far higher. Over 8 eV ε₁ often grazes zero, so the plasmon can be many eV wide, and another zero could have counted. Its energy hasn't been tested against measurement."], "caution": "The crystal's structure or ground state is in some doubt; see the notes after the results.", "values": {"unscreened_plasma_energy_of_free_electrons_eV": 5.3, "least_unscreened_plasma_energy_over_polarisations_eV": 4.11, "polarisation_of_plasmon_and_onset": "in the direction in which the crystal conducts best", "lowest_plasmon_eV": 23.61, "interband_onset_eV": null, "reflectance_percent": {"450 nm": 59, "550 nm": 65, "633 nm": 69, "650 nm": 69}, "permittivity_at_633_nm": {"ε1": -14, "ε2": 20}, "interband_ε2": {"0.5 eV": 110, "0.75 eV": 64, "1 eV": 52, "1.25 eV": 41, "1.5 eV": 30, "2 eV": 19, "3 eV": 10, "5 eV": 5.7}, "plasmonic_quality_−ε1/ε2_at_633_nm": 0.67, "colour_CIELAB": {"L*": 85, "a*": 1, "b*": 5, "C*": 5}, "sunlight_absorbed_by_an_opaque_piece_percent": 29, "daylight_through_a_10_nm_film_percent": 23, "width_of_hyperbolic_range_eV": 0.0, "absorption_of_a_small_sphere_in_water_um2_per_um3": {"400 to 700 nm": 17, "700 to 1350 nm": 3.2}, "mean_interband_ε2_from_800_to_2500_nm": 55}, "structure": {"cell": {"a": 4.882, "b": 8.539, "c": 4.854, "beta": 109.28}, "sites": [["Pt", "2a", 0, 0, 0], ["Pt", "4g", 0, 0.3302, 0], ["Pt", "4h", 0, 0.1649, 0.5], ["In", "2d", 0, 0.5, 0.5]], "relaxed_in": "r²SCAN", "starting_structure": "a calculated one from the Alexandria database"}, "ground_state": {"method": "r²SCAN", "program": "dft", "energy_above_hull_meV_per_atom": 25, "magnetic_order": "none"}, "notes_on_the_results": {"notes": ["The free electrons' plasma energy is 5.30 eV (5.9 at 7° from a, 5.7 along b and 4.1 nearly perpendicular to the ab plane). The plasmon is given for light polarised in the direction in which the crystal conducts best. That polarisation's ε₁ first rises through zero at 5.09 eV, but with an ε₂ of 5.8 that is too damped to count as a plasmon. The lowest zero that is sharp, or has little loss, is the plasmon at 23.61 eV.", "For light polarised in the direction in which the crystal conducts best, the ε₂ of the transitions between bands is already over 1 at 0.3 eV, the lowest energy that is looked at, so no onset is given. A clear window, in which it stays under 1 just above the plasmon, is looked for only where the plasmon lies under 5 eV.", "At 633 nm, depending on the polarisation, the reflectance runs from 67 to 71%, a contrast of 4 points.", "The absorption of a small sphere of it in water has no strong, clear peak between 0.5 and 5 eV, but rises to 67 μm² per μm³ by 5 eV. The sphere's plasmon needs ε₁ near −3.5 and a small ε₂.", "From 4.81 eV to 5.20 eV, ε₁ is negative for one polarisation and positive for another, and that is the widest of several such stretches. But to count as hyperbolic it has to be larger in size than ε₂ in both, and no such range is 0.05 eV wide. Within that stretch it comes nearest at 4.98 eV, where ε is −0.38 + 6.1i at 37° from a and 0.37 + 5.7i at 17° from c.", "The remaining notes are on the crystal's structure and ground state.", "Another structure of this formula, one from Alexandria in space group Cmmm, lies 21 meV per atom below the crystal."]}, "run_times": {"this_property": ["r²SCAN single point with independent-particle optics (6 atoms, 600 k-points, 108 bands, k·p interpolation between the k-points): 4.7 min on 4 vCPUs (Intel Xeon)."]}}